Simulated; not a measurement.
{"formula": "Ac3Nb2N5S2", "space_group": "I4/mmm", "property": "band gap", "method": {"name": "HSE06, without phonons or spin–orbit coupling, but for the values that name the coupling", "program": "dft", "known_error": "In our tests on 27 semiconductors to which it gave under 1 eV, HSE06 missed the measured gap by 0.2 eV on average."}, "notes": ["The change that spin–orbit coupling makes to the gap is from HSE06 made self-consistent with it.", "Coordinates of k are in the reciprocal axes of the conventional cell."], "values": {"band_gap_eV": 0.68, "gap_type": "indirect", "valence_top_at": "zone-boundary point k = (0.5, 0.5, 0)", "conduction_bottom_at": "Γ", "least_direct_gap_eV": 0.92, "least_direct_gap_at": "Γ", "band_gap_with_spin_orbit_eV": 0.67, "least_direct_gap_with_spin_orbit_eV": 0.81}, "structure": {"cell": {"a": 4.165, "c": 23.845}, "sites": [["Ac", "2a", 0, 0, 0], ["Ac", "4e", 0, 0, 0.1666], ["Nb", "4e", 0, 0, 0.4178], ["N", "2b", 0, 0, 0.5], ["N", "8g", 0, 0.5, 0.0905], ["S", "4e", 0, 0, 0.2993]], "relaxed_in": "r²SCAN", "starting_structure": "a calculated one from the Alexandria database"}, "ground_state": {"method": "r²SCAN", "program": "dft", "energy_above_hull_meV_per_atom": 0, "band_gap_eV": 0.24, "band_gap_with_spin_orbit_eV": 0.24, "magnetic_order": "none"}, "run_times": {"this_property": ["HSE06 single point with band energies, 2 runs (12 atoms, 147 k-points, bands at 3 k-points): 53 to 67 s each on 32 vCPUs (Intel Xeon).", "HSE06 single point with band energies (12 atoms, 25 k-points, bands at 1 k-point): 11 s on 16 vCPUs (Intel Xeon).", "HSE06 single point (12 atoms, 147 k-points): 82 s on 16 vCPUs (Intel Xeon).", "HSE06+SOC single point with band energies (12 atoms, 25 k-points, bands at 1 k-point): 7.6 min on 32 vCPUs (Intel Xeon).", "Together these used 5.5 vCPU-hours."]}}